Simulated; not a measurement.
{"formula": "LiBaAcO3", "space_group": "Cmcm", "property": "effective masses", "method": {"name": "r²SCAN without spin–orbit coupling or phonons, as the bare bands' conductivity masses, averaged over each edge's carriers at 300 K", "program": "The DFT code and BoltzTraP2 26.3.1", "known_error": "In our tests against HSE06 with spin–orbit coupling, r²SCAN's mean masses were 8% off for the electrons of 12 semiconductors and 13% off for the holes of nine, which were mostly too light."}, "notes": ["A carrier's mass is the harmonic mean over directions.", "The distance to the next band is the least at one k-point, among the states within 0.1 eV of the edge.", "Spin–orbit coupling on its heavy atoms can change the masses markedly.", "Coordinates of k are in the reciprocal axes of the conventional cell.", "The remaining notes are on the crystal's structure and ground state.", "The gap in r²SCAN is typically 20 to 30% too narrow, by our tests.", "With spin–orbit coupling a gap in r²SCAN is usually too narrow, so it needn't be nearer the real one than the gap without."], "caution": "Some of these results are doubtful; see the notes after them.", "values": {"electron_mass_mₑ": 0.62, "electron_masses_by_direction_mₑ": {"along a": 0.44, "along b": 0.69, "along c": 0.93}, "electron_density_of_states_mass_mₑ": 0.65, "effective_density_of_conduction_states_at_300_K_per_cm3": 1.3e+19, "conduction_bottom_at": "zone-boundary point k = (0, 1, 0)", "distance_to_the_next_conduction_band_eV": 0.67, "hole_mass_mₑ": 2.7, "hole_masses_by_direction_mₑ": {"along a": 1.6, "along c": 2.8, "along b": 8.7}, "hole_density_of_states_mass_mₑ": 6.5, "effective_density_of_valence_states_at_300_K_per_cm3": 4.1e+20, "valence_top_at": "near k = (0.46, 0, 0)", "distance_to_the_next_valence_band_eV": 0.0}, "structure": {"cell": {"a": 3.728, "b": 11.529, "c": 9.774}, "sites": [["Li", "4c", 0, 0.4698, 0.25], ["Ba", "4c", 0, 0.7489, 0.25], ["Ac", "4a", 0, 0, 0], ["O", "4c", 0, 0.0668, 0.25], ["O", "8f", 0, 0.3765, 0.0907]], "relaxed_in": "r²SCAN", "starting_structure": "a calculated one from the Alexandria database"}, "ground_state": {"method": "r²SCAN", "program": "dft", "energy_above_hull_meV_per_atom": 66, "magnetic_order": "none"}, "notes_on_the_results": {"notes": ["HSE06 puts the valence top at zone-boundary point k = (0.5, 0.5, 0), so the holes' masses may differ from these."]}, "run_times": {"this_property": ["r²SCAN single point with band energies, 2 runs (12 atoms, 48 k-points): 20 s (bands at 1 k-point) and 38 s (bands at 66 k-points) on 4 vCPUs (Intel Xeon).", "r²SCAN single point with band energies, 4 runs (12 atoms, 48 k-points): from 7 s (bands at 278 k-points) to 36 s (bands at 320 k-points) on 16 vCPUs, summing to 95 s.", "BoltzTraP2, band interpolation and Boltzmann transport (12 atoms, 7 bands, 558 irreducible k-points): 5 s on 4 vCPUs (Intel Xeon).", "Together these used 30 vCPU-minutes."]}}